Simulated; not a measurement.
{"formula": "CsLiO", "space_group": "Cmce", "property": "refractive index and optical absorption", "method": {"name": "r²SCAN+rVV10 by independent particles, moved to HSE06's gap, without excitons, local fields, phonons or spin–orbit coupling", "program": "dft", "known_error": "In our tests on 54 crystals with direct gaps over 1.2 eV, it missed the refractive index measured below the gap by 3% on average, while Abbe numbers were about a quarter too high, and absorption near the edge was often only half the measured."}, "notes": ["Local fields would lower the index and the absorption most for light polarised perpendicular to its layers. In our tests on four layered semiconductors, that index less the one within the layers was 0.2 to 0.6 too high, so a large birefringence may be half the real one, and a small one many times too small or of the wrong sign.", "The onsets share the error of HSE06's gap. In our tests on 150 semiconductors to which it gave 1 to 4 eV, HSE06 missed the measured gap by 0.3 eV on average, and was up to about 1 eV too narrow in ionic ones.", "The remaining notes are on the crystal's structure and ground state.", "The gap in r²SCAN+rVV10 is typically 20 to 30% too narrow, by our tests."], "caution": "The crystal's structure or ground state is in some doubt; see the notes after the results.", "values": {"refractive_index_at_long_wavelengths": 1.85, "electronic_permittivity": 3.41, "refractive_index_at_589_nm": 1.9, "refractive_index_at_589_nm_by_polarisation": {"along a": 1.98, "along b": 1.86, "along c": 1.85}, "birefringence_at_long_wavelengths": 0.113, "birefringence_at_589_nm": 0.13, "abbe_number": 22, "onset_of_direct_absorption_at_1_per_μm_eV": 4.0, "onset_above_band_gap_eV": 0.2, "onset_of_direct_absorption_at_10_per_μm_eV": 4.73, "direct_absorption_at_589_nm_per_μm": 0, "efficiency_of_an_ideal_solar_cell_0.5_μm_thick_by_direct_absorption_percent": 0.1}, "structure": {"cell": {"a": 11.084, "b": 6.464, "c": 6.476}, "sites": [["Cs", "8d", 0.16, 0, 0], ["Li", "8f", 0, 0.1211, 0.3785], ["O", "8f", 0, 0.1709, 0.6699]], "relaxed_in": "r²SCAN+rVV10", "starting_structure": "a calculated one from the Alexandria database"}, "ground_state": {"method": "r²SCAN+rVV10", "program": "dft", "energy_above_hull_meV_per_atom": 25, "magnetic_order": "none"}, "notes_on_the_results": {"notes": ["Every transition is moved up by 0.91 eV, which makes the least direct gap 3.80 eV, as in HSE06. That is also its band gap.", "The transition across r²SCAN+rVV10's least direct gap, at Γ, is weak: its Kane energy 2|p|²/m is 0.25 eV, as a mean over polarisations (0.00 along a, 0.74 along b and 0.00 along c). The first transition at that point whose mean Kane energy is 1 eV or more lies 0.23 eV higher.", "Some polarisation reaches 1 per μm at 3.82 eV, and at 4.40 eV all of them do, a spread of 0.58 eV. By axis, it is first reached at 4.40 eV along a, 3.82 eV along b and 4.01 eV along c.", "Up to 11 eV, the mean ε₂, smoothed by 0.1 eV, has peaks of 4.4 at 5.7 eV, 4.2 at 6.3 eV and 1.6 at 10.1 eV.", "The remaining notes are on the crystal's structure and ground state.", "Learned potentials relaxed some other structures of this formula and put them higher, and DFT didn't calculate them, so one may still be lower."]}, "run_times": {"this_property": ["HSE06 single point with band energies (12 atoms, 36 k-points, bands at 3 k-points): 6 s on 16 vCPUs (AMD EPYC).", "r²SCAN+rVV10 single point with independent-particle optics (12 atoms, 72 k-points, 36-point k-mesh for the optics, 82 bands, k·p interpolation between the k-points): 29 s on 4 vCPUs (Intel Xeon).", "r²SCAN+rVV10 single point with independent-particle optics (12 atoms, 72 k-points, 1 k-point for the optics, 22 empty bands): 16 s on 4 vCPUs (Intel Xeon).", "Together these used 4.6 vCPU-minutes."]}}